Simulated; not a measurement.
{"formula": "LaIr2", "space_group": "Fd-3m", "property": "phonon-limited electrical resistivity", "method": {"name": "Harmonic phonons and their coupling to the electrons by linear response in r²SCAN, without spin–orbit coupling, and then the Boltzmann equation, whose result our own script scales to the converged plasma energy", "program": "dft", "known_error": "In our tests it gave 0.35 to 1.6 times the measured resistivities of 37 compounds, and typically 0.85 times."}, "notes": ["The mesh of phonons stands for a supercell 13 Å wide. The electrons' smearing of 0.4 eV, with which the phonons were calculated, can hide a weak charge-density wave. For the sums over the Fermi surface, the phonons and their coupling were interpolated onto a much denser mesh.", "The wire is a square one along an edge of the cubic cell, whose walls scatter every electron diffusely. Wires in other directions may differ: in our two tests on cubic metals, they gave up to 7% more in NiAl, and about twice as much in ReO₃.", "Spin–orbit coupling is left out, which may matter with Ir.", "In our tests on 20 superconductors, λ in r²SCAN was typically 1.5 times the value inferred from experiment."], "caution": "Some of these results are doubtful; see the notes after them.", "values": {"resistivity_300K_microohm_cm": 54, "resistivity_rise_300K_percent_per_K": 0.34, "resistivity_77K_microohm_cm": 11, "resistivity_of_8nm_wire_along_best_of_three_axes_300K_microohm_cm": 99, "current_weighted_mean_free_path_300K_nm": 6.4, "drude_lifetime_300K_fs": 14, "electronic_thermal_conductivity_by_wiedemann_franz_300K_W_per_m_K": 14, "plasma_energy_eV": 2.5, "root_mean_square_fermi_speed_1e6_m_per_s": 0.4, "states_of_both_spins_at_fermi_level_per_eV_per_atom": 0.28, "electron_phonon_coupling_lambda": 0.27, "transport_electron_phonon_coupling": 0.31, "phonon_energy_below_which_half_of_the_transport_coupling_lies_meV": 9.7, "phonon_energy_below_which_half_of_the_resistivity_at_77K_lies_meV": 9.5}, "structure": {"origin_choice": 2, "cell": {"a": 7.702}, "sites": [["La", "8a", 0.125, 0.125, 0.125], ["Ir", "16d", 0.5, 0.5, 0.5]], "relaxed_in": "r²SCAN", "starting_structure": "a measured one from the Crystallography Open Database"}, "ground_state": {"method": "r²SCAN", "program": "dft", "energy_above_hull_meV_per_atom": 0, "magnetic_order": "none"}, "notes_on_the_results": {"notes": ["A separate calculation in PBEsol, with spin–orbit coupling, gave 120 μΩ cm at 300 K, so either value may be well off.", "The density of states is averaged over much less than 0.1 eV, and a mean over that range differs from it.", "In μΩ cm, the resistivity is 1207 times the transport coupling, λ_tr, over the square of the plasma energy in eV, times 0.98 for how fully 300 K excites the phonons, and times 0.94 for the rest: the current favours the states that scatter least, and the bands change within kT of the Fermi level. The rise with temperature and the value at 77 K are by Ziman's formula, which at 77 K lay 10 to 80% above the full Boltzmann equation in our tests.", "The mean free path isn't scaled to the converged plasma energy, and its convergence with the mesh for the Fermi surface wasn't checked. With an eighth of the points on the mesh for the Fermi surface, the resistivity comes out 12% higher, and the wire's differs by under 1%. That is usually mostly the coarser mesh's own error, and no error bar. The full mesh's density of states is within 3% of the converged one. The phonons' own mesh wasn't refined. At q = (0.5, 0.5, 0.5) in the reciprocal axes of the cell that is given, where a distortion would double the primitive cell, the phonons are merely interpolated, so an instability there could be missed.", "The remaining notes are on the crystal's structure and ground state.", "Spin–orbit coupling takes the ground state's density of states at the Fermi level from 0.31 to 0.56 per eV per atom. So large a change may come from a sharp peak, and is then unreliable."]}, "run_times": {"this_property": ["r²SCAN single point, 2 runs (6 atoms): 5 s (5×5×5 k-mesh) and 9 s (9×9×9 k-mesh) on 4 vCPUs (AMD EPYC).", "r²SCAN relaxation (6 atoms, 7×7×7 k-mesh, 2 steps): 8 s on 4 vCPUs (AMD EPYC).", "r²SCAN DFPT electron–phonon coupling with its ground state, Boltzmann resistivity and Eliashberg equations (6 atoms, 432 k-points, 16-point q-mesh, 8,192-point fine k- and q-mesh): 34 min on 16 vCPUs (AMD EPYC).", "Together these used 9.1 vCPU-hours."]}}